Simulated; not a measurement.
{"formula": "C15H13ClN2O3", "space_group": "P-1", "property": "Bader charges", "method": {"name": "r²SCAN+rVV10, with Bader's analysis of the density", "program": "our DFT code", "known_error": "In our tests on over 100 crystals, our DFT code's and VASP's mean charges of an element differed by 0.01 e in the median, and by about 0.3 e at most, in perchlorates, where our DFT code's match a calculation with all the electrons."}, "notes": ["Sites are numbered by element in the order of the structure's list, and are given only where an element's atoms differ by 0.05 e or more.", "A Bader charge is not an oxidation state: in a salt it's usually smaller, and in an alloy it also counts how the atoms share the space.", "Our own script averages the atoms' charges, and gives any maximum of the density on a bond between two like atoms of a non-metal or metalloid to those atoms.", "The remaining notes are on the crystal's structure and ground state.", "In a crystal of molecules, the gap in r²SCAN+rVV10 was typically 35 to 45% narrower than by G₀W₀ in our tests."], "values": {"mean_charges_e": {"C": 0.25, "H": 0.15, "O": -1.21, "N": -0.87, "Cl": -0.24}, "charges_of_unlike_sites_e": {"C1": 0.01, "C2": 0.0, "C3": 0.53, "C4": -0.03, "C5": 0.64, "C6": 0.01, "C7": -0.01, "C8": -0.03, "C9": 0.6, "C10": 1.52, "C11": -0.02, "C12": 0.05, "C13": 0.0, "C14": -0.01, "C15": 0.45, "H1": 0.09, "H2": 0.52, "H3": 0.09, "H4": 0.07, "H5": 0.07, "H6": 0.09, "H7": 0.63, "H8": 0.06, "H9": 0.05, "H10": 0.05, "H11": 0.06, "H12": 0.07, "H13": 0.04, "O1": -1.16, "O2": -1.21, "O3": -1.24, "N1": -0.9, "N2": -0.84}, "mean_basin_volumes_Å3": {"C": 9.7, "H": 5.7, "O": 15.9, "N": 13.2, "Cl": 28.6}}, "structure": {"cell": {"a": 5.006, "b": 10.504, "c": 12.612, "alpha": 87.04, "beta": 81.4, "gamma": 90.22}, "sites": [["C", "2i", 0.054, 0.3356, 0.4482], ["C", "2i", 0.0646, 0.3189, 0.9326], ["C", "2i", 0.067, 0.8626, 0.3938], ["C", "2i", 0.1029, 0.8356, 0.8816], ["C", "2i", 0.1231, 0.4349, 0.3659], ["C", "2i", 0.1207, 0.1307, 0.0466], ["C", "2i", 0.1414, 0.225, 0.6135], ["C", "2i", 0.1624, 0.6503, 0.9947], ["C", "2i", 0.1588, 0.7524, 0.5565], ["C", "2i", 0.1589, 0.408, 0.839], ["C", "2i", 0.1997, 0.3209, 0.5349], ["C", "2i", 0.2033, 0.2077, 0.9547], ["C", "2i", 0.216, 0.8513, 0.4784], ["C", "2i", 0.2455, 0.7262, 0.9024], ["C", "2i", 0.3134, 0.0491, 0.3237], ["H", "2i", 0.163, 0.8953, 0.8093], ["H", "2i", 0.2362, 0.5766, 0.1963], ["H", "2i", 0.231, 0.0446, 0.0612], ["H", "2i", 0.2554, 0.2143, 0.6798], ["H", "2i", 0.2718, 0.5643, 0.0108], ["H", "2i", 0.3024, 0.4942, 0.3671], ["H", "2i", 0.2403, 0.6669, 0.6831], ["H", "2i", 0.2668, 0.098, 0.3982], ["H", "2i", 0.3119, 0.1172, 0.2558], ["H", "2i", 0.364, 0.3873, 0.539], ["H", "2i", 0.3788, 0.9164, 0.4856], ["H", "2i", 0.4195, 0.6984, 0.8468], ["H", "2i", 0.5121, 0.0052, 0.3193], ["O", "2i", 0.1097, 0.956, 0.3151], ["O", "2i", 0.307, 0.7447, 0.6366], ["O", "2i", 0.3978, 0.4399, 0.8122], ["N", "2i", 0.0396, 0.5448, 0.2132], ["N", "2i", 0.0284, 0.548, 0.7081], ["Cl", "2i", 0.4769, 0.1577, 0.8657]], "relaxed_in": "r²SCAN+rVV10", "starting_structure": "a measured one from the Crystallography Open Database"}, "ground_state": {"method": "r²SCAN+rVV10", "program": "our DFT code", "energy_above_hull_meV_per_atom": 282, "magnetic_order": "none"}, "notes_on_the_results": {"notes": ["The remaining notes are on the crystal's structure and ground state.", "Its volume ends 7% smaller than in the measured structure from which it began. The calculation leaves out thermal and zero-point expansion."]}, "run_times": {"this_property": ["Our DFT code, r²SCAN+rVV10 single point with Bader charges (68 atoms, 72 k-points): 65 s on 16 vCPUs (Intel Xeon)."]}}